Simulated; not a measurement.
{"formula": "AuCd", "space_group": "Pm-3m", "property": "optical response and colour of a metal", "method": {"name": "r²SCAN", "program": "dft", "known_error": "In our tests on 21 metals, its reflectance near 633 nm missed the measured one by 4 percentage points in the median, but by 19 to 28 in copper, TiN and AuAl₂, and in an earlier test by 38 in VN."}, "notes": ["The spectrum is that of independent particles, without local fields or spin–orbit coupling. The free electrons' damping isn't calculated, but taken as 0.1 eV. The transitions between bands are smeared by 0.1 eV, and their lifetimes, which would smooth peaks and dips, are left out.", "A reflectance is a flat surface's at normal incidence, and the colour is that of its mirror reflection in daylight. They and ε are means over polarisations. The film is free-standing and has that mean ε, and the sunlight is AM1.5G. The sphere is far smaller than the wavelength, and a value for a range is a mean over photon energy. The dip is the lowest clear local minimum from 390 to 750 nm, and its place is only rough.", "r²SCAN puts the filled d bands of Au too high, so any transitions from them begin too low, in a true metal by some tenths of an eV.", "The lowest plasmon is taken as the first energy at which ε₁ rises through zero with an ε₂ under 2, or under 5 if that zero is sharp."], "values": {"unscreened_plasma_energy_of_free_electrons_eV": 9.15, "lowest_plasmon_eV": null, "interband_onset_eV": null, "reflectance_percent": {"450 nm": 84, "550 nm": 83, "633 nm": 77, "650 nm": 76}, "permittivity_at_633_nm": {"ε1": -21, "ε2": 21}, "dip_in_reflectance": {"wavelength_nm": 690, "reflectance_percent": 75}, "interband_ε2": {"0.5 eV": 7.2, "0.75 eV": 11, "1 eV": 21, "1.25 eV": 16, "1.5 eV": 16, "2 eV": 19, "3 eV": 3.4, "5 eV": 2.9}, "plasmonic_quality_−ε1/ε2_at_633_nm": 1.0, "colour_CIELAB": {"L*": 92, "a*": -3, "b*": -2, "C*": 4}, "sunlight_absorbed_by_an_opaque_piece_percent": 16, "daylight_through_a_10_nm_film_percent": 20, "absorption_of_a_small_sphere_in_water_um2_per_um3": {"400 to 700 nm": 9.7, "700 to 1350 nm": 2.5}, "mean_interband_ε2_from_800_to_2500_nm": 15}, "structure": {"cell": {"a": 3.352}, "sites": [["Au", "1a", 0, 0, 0], ["Cd", "1b", 0.5, 0.5, 0.5]], "relaxed_in": "r²SCAN", "starting_structure": "a calculated one from the Materials Project"}, "ground_state": {"method": "r²SCAN", "program": "dft", "energy_above_hull_meV_per_atom": 5, "magnetic_order": "none"}, "notes_on_the_results": {"notes": ["The mean ε₁ first rises through zero at 6.29 eV, but with an ε₂ of 2.7 that is too damped to count as a plasmon. With such a loss a zero counts only if its width is under a fifth of its energy, and this one's width is more than that energy. The mean ε has no plasmon up to 21 eV.", "Up to 8 eV, the mean ε₂ of the transitions between bands has local peaks of 23 at 1.1 eV, 21 at 1.8 eV and 3.5 at 4.2 eV. It is already over 1 at 0.3 eV, the lowest energy that is looked at, so no onset is given.", "Between 0.5 and 5 eV, a small sphere of it in water absorbs with its most prominent peak at 3.83 eV, where its cross-section for each volume is 141 μm² per μm³ and ε is −3.7 + 2.9i. The sphere's plasmon needs ε₁ near −3.5 and a small ε₂.", "The remaining notes are on the crystal's structure and ground state.", "The crystal lies 5 meV per atom above another structure of this formula, a measured one (COD 1510073) in space group P31m."]}, "run_times": {"this_property": ["r²SCAN single point with independent-particle optics (2 atoms, 1,458 k-points, 32 bands, k·p interpolation between the k-points): 13 s on 4 vCPUs (AMD EPYC)."]}}